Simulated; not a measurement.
{"formula": "AgNiCoF6", "space_group": "C2/c", "property": "magnetic ordering temperature, exchange couplings and magnons", "method": {"name": "r²SCAN+U (U = 2.4 eV on Ni and 2.3 eV on Co) fit to collinear orders' energies, with a classical Monte Carlo", "program": "The DFT code and UppASD 6.0.2", "known_error": "On oxides and fluorides with a U it was mostly too low, and came within a quarter of the measured ordering temperature for 7 of 9 in our first test but only 1 of 11 in a second, where it gave 0.1 to 2 times the measured one, and it was far too high for a ferromagnetic iodide."}, "notes": ["These values belong to the calculated collinear order, which may well not be the real one, and another order would have others.", "The couplings are from the energies of collinear orders, with the relaxed crystal held. 23 runs were made, in cells of up to 72 atoms. The k-meshes have 24 to 54 points.", "The Curie–Weiss temperature is much rougher than an ordering temperature, and can have the wrong sign where couplings compete.", "A coupling's neighbours are the number of such pairs that an atom of its first site has, on average.", "With a U the couplings and magnons may still be too strong. Classical spins order too low, which can hide that in the temperature.", "The remaining notes are on the crystal's structure and ground state.", "The crystal's structure is within 0.1 Å of space group P-31c.", "In our tests on five chlorides and bromides, the gap in r²SCAN with a U was up to 1.5 eV too narrow. We have tested no fluoride, whose gap may be several eV too narrow.", "r²SCAN+U can choose the wrong magnetic order, or give one to a crystal that really has none.", "With a U, an order of the d orbitals can distort a crystal far more than it really does."], "caution": "Some of these results are doubtful; see the notes after them.", "values": {"neel_temperature_K": null, "mean_field_temperature_K": null, "curie_weiss_temperature_K": -20, "model_keeps_the_order": null, "magnon_bandwidth_meV": null, "mean_spins_with_what_they_induce_μB": {"Ni": 2.0, "Co": 4.0}, "chief_couplings": [{"pair": "Ni–Co", "distance_Å": 3.02, "neighbours": 2, "spins": "parallel", "J_meV": 1.01}, {"pair": "Ni–Co", "distance_Å": 3.05, "neighbours": 1, "spins": "opposed", "J_meV": -1.82}, {"pair": "Ni–Co", "distance_Å": 5.0, "neighbours": 2, "spins": "opposed", "J_meV": -0.3}, {"pair": "Ni–Co", "distance_Å": 6.05, "neighbours": 1, "spins": "opposed", "J_meV": -0.31}, {"pair": "Ni–Co", "distance_Å": 7.21, "neighbours": 2, "spins": "parallel", "J_meV": -0.19}, {"pair": "Co–Co", "distance_Å": 5.25, "neighbours": 2, "spins": "parallel", "J_meV": -0.76}, {"pair": "Co–Co", "distance_Å": 5.25, "neighbours": 4, "spins": "opposed", "J_meV": -0.38}, {"pair": "Co–Co", "distance_Å": 5.83, "neighbours": 2, "spins": "parallel", "J_meV": -0.59}, {"pair": "Co–Co", "distance_Å": 5.83, "neighbours": 2, "spins": "opposed", "J_meV": -0.23}, {"pair": "Co–Co", "distance_Å": 5.87, "neighbours": 2, "spins": "opposed", "J_meV": -0.41}]}, "structure": {"cell": {"a": 5.242, "b": 9.094, "c": 10.004, "beta": 90.52}, "sites": [["Ag", "4a", 0, 0, 0], ["Ni", "4e", 0, 0.3301, 0.25], ["Co", "4e", 0, 0.6653, 0.25], ["F", "8f", 0.1343, 0.4963, 0.8537], ["F", "8f", 0.1761, 0.1882, 0.8547], ["F", "8f", 0.1912, 0.1803, 0.3569]], "relaxed_in": "r²SCAN+U (U = 2.4 eV on Ni and 2.3 eV on Co)", "starting_structure": "a calculated one from the Alexandria database"}, "ground_state": {"method": "r²SCAN+U", "program": "dft", "energy_above_hull_meV_per_atom": 35, "magnetic_order": "antiferromagnetic"}, "notes_on_the_results": {"notes": ["They are fitted to E = −Σ J e·e over pairs of unit vectors, so a positive J favours parallel spins. There are 16 couplings, out to 7.2 Å, which take in those of longer bonds. Of the couplings, 6 are too small to tell from none, and taken as none. The fit has no separate term for one bond within that reach, at 7.21 Å, so its coupling is either missing or taken in by others. The fit misses the energies by 0.10 meV per spin, where those energies span 4.4 meV per spin. So large a misfit could hide weak couplings that matter, so the results are rough.", "All of one atom's couplings add up to: Ni +4.37, Co +4.46 meV. In such a sum each counts as positive where it favours this order. In the model, parallel spins lie 4.1 meV per spin above this order, with the structure held.", "Cooled in UppASD, the model ends in a spiral or canted state, 0.06 meV per spin below this order. That gain is 2.5% of the cooled state's energy. In that state the Ni–Co pairs at 3.02 Å that are parallel in this order have a mean cosine of +0.71, and the Co–Co pairs at 5.25 Å that are parallel in this order have a mean cosine of 0.00. The gain is under twice what the fit misses its own energies by, so it doesn't show which state is really lower.", "In a classical Monte Carlo (UppASD) the cooled state orders at 7.2 K, against 18 K in mean field. Since that state isn't the collinear order that was calculated, neither of its temperatures is given as a value.", "With the same couplings, quantum spins that all had one S would have mean-field and Curie–Weiss temperatures (S + 1)/S times as large as these classical ones. But the model's moments differ in size, and if the real spins do too, no such factor holds.", "The remaining notes are on the crystal's structure and ground state.", "The crystal's relaxation began in space group P-31c with 18 atoms in the primitive cell, and didn't keep that symmetry."]}, "run_times": {"this_property": ["r²SCAN+U single point, 23 runs (spin-polarised): from 26 s (36 atoms, 54 k-points) to 2.4 min (72 atoms, 24 k-points) on 16 vCPUs (AMD EPYC), summing to 27 min.", "UppASD, classical Heisenberg Monte Carlo temperature scan with the model's ground state (8 spins and 56 couplings per cell, supercells of some thousands of spins): 39 s on 16 vCPUs (AMD EPYC).", "Together these used 7.4 vCPU-hours."]}}